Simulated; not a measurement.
{"formula": "La2Pt4CuSi3", "space_group": "P-4m2", "property": "orbital make-up of the electronic states", "method": {"name": "r²SCAN, with Löwdin's projections of the states", "program": "our DFT code", "known_error": "In our tests on 61 crystals, our DFT code and VASP agreed within 0.05 eV on a centre and 1 point on a share nine times in ten, but another choice of orbitals often changes a share by 10 to 60% of itself, and typically moves a centre by 0.1 eV, or by 0.3 for an early metal's d and 0.7 for a metal's p."}, "notes": ["Our DFT code projects the states on free atoms' orbitals, made orthogonal by Löwdin's method, and our own script averages over energy, so counts and shares are approximate.", "A shell's centre is the mean energy of the middle 80% of its filled states, over all its element's atoms, and its marks are the means around their 10% and 90% points. Its count includes its share of the bonds, so a formally empty shell has one too.", "Energies are from the Fermi level, and states are counted down to −12 eV, or −17 for La 5d and Si 3p. A shell may have gaps between its marks, so its centre is a mean and needn't be a level. Weight in a distant band can pull a mark far out, and the centre too.", "Densities of states are of both spins, and are converged to about 5%, except beside narrow peaks and in dips. Those at the Fermi level are averaged over about 0.1 eV, so beside a steep edge they take in its tail.", "The rest of the states lies in shells that aren't named, such as most elements' outer s, or in no orbital, as between the atoms. Most metals' empty p shells aren't projected on, so their neighbours' counts and shares take in part of that weight.", "The d shell of La is wide enough to take in part of the neighbours' states, so its weight in the filled states and at the Fermi level can be too high.", "The f shell of La is empty in the free atom, so its count is mixed in from other states, and its weight in the filled states and at the Fermi level depends much on the projection.", "These states are calculated without spin–orbit coupling, which would split Pt 5d."], "values": {"filled_shells": {"La 5d": {"electrons_per_atom": 2.2, "centre_eV": -2.95, "lower_mark_eV": -7.7, "upper_mark_eV": -0.3}, "La 4f": {"electrons_per_atom": 0.2, "centre_eV": -2.33, "lower_mark_eV": -5.4, "upper_mark_eV": -0.3}, "Pt 5d": {"electrons_per_atom": 9.0, "centre_eV": -3.99, "lower_mark_eV": -5.8, "upper_mark_eV": -1.8}, "Cu 3d": {"electrons_per_atom": 9.7, "centre_eV": -2.79, "lower_mark_eV": -4.5, "upper_mark_eV": -1.6}, "Si 3p": {"electrons_per_atom": 2.9, "centre_eV": -3.86, "lower_mark_eV": -6.6, "upper_mark_eV": -0.5}}, "states_at_the_fermi_level_per_eV_per_atom": 0.39, "mean_states_per_eV_per_atom_in_ranges_from_the_fermi_level": {"−1.5 to 0 eV": 0.53, "−0.3 to 0 eV": 0.5, "0 to 0.3 eV": 0.4, "0 to 1.5 eV": 0.42}, "shares_at_the_fermi_level_percent": {"Pt 5d": 29, "Si 3p": 26, "La 5d": 25, "La 4f": 3, "Cu 3d": 3, "the rest": 14}, "states_at_the_fermi_level_per_eV_per_atom_of_its_element": {"La 5d": 0.48, "La 4f": 0.059, "Pt 5d": 0.28, "Cu 3d": 0.11, "Si 3p": 0.34}}, "structure": {"cell": {"a": 4.305, "c": 9.875}, "sites": [["La", "2g", 0, 0.5, 0.2599], ["Pt", "1a", 0, 0, 0], ["Pt", "1b", 0.5, 0.5, 0], ["Pt", "2g", 0, 0.5, 0.6298], ["Cu", "1c", 0.5, 0.5, 0.5], ["Si", "1d", 0, 0, 0.5], ["Si", "2g", 0, 0.5, 0.8729]], "relaxed_in": "r²SCAN", "starting_structure": "a calculated one from the Alexandria database"}, "ground_state": {"method": "r²SCAN", "program": "our DFT code", "energy_above_hull_meV_per_atom": 5, "magnetic_order": "none"}, "notes_on_the_results": {"notes": ["Within 1.5 eV of the Fermi level the density of states, per eV and atom and averaged over about 0.1 eV, is highest (0.78) at −0.45 eV. It stays above half of that from −0.97 to −0.03 eV. Within 1.5 eV of the Fermi level it is lowest (0.36) at +1.10 eV."]}, "run_times": {"this_property": ["Our DFT code, r²SCAN single point with density of states (10 atoms, 256 k-points, 1,575-point k-mesh for the density of states): 25 s on 16 vCPUs (AMD EPYC)."]}}